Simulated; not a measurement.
{"formula": "CaSO4", "space_group": "Cmcm", "property": "point defect", "of": {"defect": "N on O's site", "site": ["O", "8g", 0.1702, 0.512, 0.25]}, "method": {"name": "r²SCAN supercell at one k-point, searched from several starting structures in PBEsol, corrected for its size, and set against HSE06's band edges", "program": "VASP 6.6.1, with our DFT code for the band edges and the permittivity, and pydefect 0.10.1 for the correction", "known_error": "Twenty-four acceptors' levels were 0.26 eV from measured ones on average, and mostly too deep; formation energies were 0.5 eV off for Schottky and Frenkel pairs, nearly all in halides, and a like calculation of neutral oxygen vacancies was 0.8 eV off."}, "notes": ["The remaining notes are on the crystal's structure and ground state.", "The gap in r²SCAN is typically 20 to 30% too narrow, by our tests."], "caution": "Some of these results are doubtful; see the notes after them.", "values": {"host_band_gap_eV": 8.09, "stable_charges": [0, -1], "further_charges_may_be_stable": true, "transition_levels": [{"charges": "0/-1", "above_valence_band_eV": 3.08, "below_conduction_band_eV": 5.02}], "formation_energy_with_fermi_level_at_valence_band_top_eV": {"0": 3.47, "-1": 6.54}, "formation_energy_with_fermi_level_in_mid_gap_eV": 2.5, "growth_for_these_energies": {"favours_the_defect": "most", "chemical_potentials_from_elements_at_0_K_eV": {"N": -1.03, "O": -2.36}, "in_equilibrium_with": ["N₂ gas at 1000 K and 1 bar", "solid CaS from the Materials Project"]}, "unpaired_electrons": {"0": 1, "-1": 0}, "capture_of_a_carrier": {"charge_before": 0, "captures": "electron", "zero_phonon_line_eV": 5.02, "relaxation_energy_eV": 1.52, "mean_phonon_energy_meV": 91, "huang_rhys_factor": 16.7, "classical_barrier_to_nonradiative_capture_eV": 2.0, "emission_peak_if_radiative_eV": 3.49, "emission_width_at_300_K_eV": 0.9}}, "structure": {"cell": {"a": 7.005, "b": 6.203, "c": 7.011}, "sites": [["Ca", "4c", 0, 0.1495, 0.25], ["S", "4c", 0, 0.6531, 0.25], ["O", "8f", 0, 0.2036, 0.5813], ["O", "8g", 0.1702, 0.512, 0.25]], "relaxed_in": "r²SCAN", "starting_structure": "a measured one from the Crystallography Open Database"}, "ground_state": {"method": "r²SCAN", "program": "our DFT code", "energy_above_hull_meV_per_atom": 0, "magnetic_order": "none"}, "notes_on_the_results": {"notes": ["Charges from +1 to −1 were calculated, in a supercell of 72 atoms whose images lie 9.9 Å apart. There, at one mean-value k-point, away from Γ, VASP relaxed eight defect structures with PBEsol, and then, with r²SCAN, the best at each charge that the defect held. A relaxation stops, often at its first step in the second functional, once it is predicted to gain under 4 meV more in the first or 8 meV in the second, and that gain is counted. One that runs out of steps may have up to 50 meV left. The size correction (after Kumagai and Oba) uses a static permittivity of 5.8 to 7.3 by axis. Of two sites it is on the one that is lowest at a charge of −1, by 0.05 eV in PBEsol. Its other charges were started only there, and on another site its levels may differ.", "Aligned by the mean electrostatic potential, HSE06's valence-band top lies 0.83 eV below r²SCAN's, and its conduction-band bottom 0.36 eV above r²SCAN's, whose gap is 6.90 eV with the supercell's settings. Unless it is said below, a deep level stays put while those edges move, so its depth changes by that edge's shift.", "At a charge of −1, it has 1 S at 1.48 Å, where O had 1 S at 1.48 Å. At a charge of 0, with one unpaired electron and 73% of the atoms' spin on one N, it has 1 S at 1.56 Å, where O had 1 S at 1.48 Å. At a charge of +1, it has 1 S at 1.56 Å, where O had 1 S at 1.48 Å.", "At a charge of 0 the defect can capture an electron from the conduction-band bottom, which frees 5.02 eV. The atoms then move, by 2.2 amu^½ Å in mass-weighted distance, and give 1.52 eV to phonons, so the emission peaks at 3.49 eV. Of that relaxation, 0.50 eV is the correction for the cell's size, mostly for the ions' polarisation beyond it. The motion and its forces are only those within the cell. By the forces that set off that motion, the phonons' mean energy is 91 meV, and so the Huang–Rhys factor is 17. That makes the band 0.88 eV wide at half its height in the cold, and 0.90 eV at 300 K. The two states' parabolas cross 2.0 eV up, which is the classical barrier to capture without light. Any error in HSE06's gap passes into these energies. Stiff modes rule the phonons' mean energy, so the Huang–Rhys factor is a lower bound. In our tests in GaN, this method's emission peaks were 0.15 to 0.9 eV too low.", "At a charge of +1, but for the move of the valence-band top to HSE06's, holes are bound hardly more deeply than in the perfect crystal, if at all, and may lie on the host. So that charge isn't counted. Whether a charge more positive than 0 is stable isn't known, since that turns on an energy that this method can't give.", "These numbers aren't settled, and are only for information. With the Fermi level at the valence-band top, the formation energy came out at 3.18 eV at a charge of +1. Counted from the valence-band top, the runs put the level (+1/0) at 0.29 eV.", "N₂ and O₂ are taken as no richer than at 1000 K and 1 bar, and all else is at 0 K. With the Fermi level less than 1.55 eV below the conduction-band bottom its energy is below zero, so it would form until it had pushed the Fermi level back.", "Only the nearest neighbours are listed, so longer bonds may be left out. HSE06 often makes so wide a gap too narrow, by a few tenths of an eV or, in the widest, by over 2 eV, so levels may lie further from one edge or both than is given, and one just inside the true gap may be missed. The edges' error also passes into the formation energies of charged states, and of those with a shallow or localised carrier."]}, "run_times": {"this_property": ["Our DFT code, r²SCAN single point (12 atoms, 72 k-points): 7 s on 4 vCPUs (AMD EPYC).", "Our DFT code, HSE06 single point (12 atoms, 32 k-points): 12 s on 16 vCPUs (AMD EPYC).", "Our DFT code, r²SCAN single point with band energies (12 atoms, 108 k-points, bands at 4 k-points): 8 s on 4 vCPUs (AMD EPYC).", "Our DFT code, r²SCAN DFPT Γ-point phonons, permittivity and Born charges with their ground state (12 atoms, 72 k-points, further k-points of its own for the field's response): 16 s on 16 vCPUs (AMD EPYC).", "pydefect, finite-size charge corrections, 9 runs: 2 to 3 s each on 4 vCPUs, summing to 23 s.", "Its runs, timed or not, include those on the perfect crystal, and any on an element, but not those behind its hull of competing phases."]}}